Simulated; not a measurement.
{"material": "amorphous La₈₁Al₁₉ oxide", "nominal_atomic_percent": {"Al": 7.6, "La": 32.4, "O": 60.0}, "how_its_cells_were_made": "The learned potential PET-MAD-S 1.6 cooled 6 melts of about 100 atoms (starting temperature 3700 to 4200 K) at 80 to 92 K/ps, with its pressure corrected to DFT's, to 45% of their starting temperature, and then to 300 K in a few ps. VASP, in r²SCAN+rVV10 without spin, then relaxed each glass's atoms and volume at 0 K. Springs kept the hot anions from pairing. So fast a quench leaves more disorder than a real glass has, and the composition may really crystallise or unmix.", "cell": "Number 4 of 6. One cell's values scatter about the glass's.", "atoms_in_the_cell": {"Al": 7, "La": 33, "O": 60}, "structure": {"method": "A learned potential's quench, last relaxed in r²SCAN+rVV10 by our DFT code.", "cubic_cell_side_angstrom": 11.823, "positions_angstrom": {"Al": [[7.73, 4.1, 3.92], [0.63, 1.79, 3.18], [9.19, 1.01, 0.16], [9.13, 2.39, 2.67], [3.21, 6.2, 3.11], [3.3, 3.4, 7.36], [4.19, 2.75, 10.45]], "La": [[10.04, 9.4, 11.35], [3.89, 3.04, 4.24], [0.28, 9.17, 7.6], [3.45, 0.63, 0.91], [2.35, 6.68, 6.14], [6.57, 9.44, 5.67], [0.25, 1.99, 11.11], [2.0, 5.18, 0.37], [8.64, 8.31, 2.83], [4.2, 5.64, 9.14], [0.46, 7.8, 2.84], [11.48, 4.64, 4.01], [2.36, 8.79, 11.27], [9.51, 7.08, 6.06], [7.79, 6.25, 8.96], [2.29, 0.02, 9.06], [9.89, 5.06, 0.43], [5.36, 0.84, 7.36], [5.94, 5.97, 5.77], [10.17, 11.04, 4.78], [4.52, 9.1, 2.31], [6.42, 0.42, 3.33], [5.67, 3.96, 1.26], [6.2, 11.2, 11.11], [7.63, 2.94, 10.02], [0.44, 10.99, 1.65], [6.73, 7.55, 11.7], [2.69, 10.73, 5.09], [11.74, 4.68, 8.52], [8.87, 2.98, 6.65], [4.76, 9.18, 8.59], [0.49, 1.67, 6.45], [8.91, 11.34, 8.32]], "O": [[10.42, 6.87, 3.96], [10.61, 0.01, 0.15], [9.63, 2.68, 11.61], [0.09, 4.35, 10.94], [7.41, 7.52, 7.18], [7.39, 5.0, 11.34], [7.55, 1.67, 8.06], [11.72, 6.79, 7.3], [10.83, 2.44, 2.95], [2.69, 7.29, 1.79], [5.63, 2.08, 11.24], [7.98, 10.53, 4.15], [5.02, 10.34, 4.18], [1.69, 5.91, 4.03], [9.32, 4.36, 8.71], [9.96, 9.43, 6.37], [6.85, 10.65, 7.71], [8.24, 0.56, 10.58], [7.6, 7.62, 4.64], [8.67, 4.12, 2.39], [0.4, 2.0, 8.82], [7.76, 9.45, 10.81], [5.48, 11.24, 1.45], [2.89, 1.82, 6.75], [1.74, 11.25, 11.32], [2.7, 1.98, 10.86], [6.45, 4.87, 8.06], [2.35, 9.42, 9.0], [5.72, 7.21, 9.66], [8.31, 4.93, 5.35], [0.49, 0.26, 4.05], [8.21, 2.37, 4.2], [4.71, 9.17, 11.52], [1.39, 2.9, 4.27], [5.32, 1.39, 5.13], [6.51, 8.02, 2.01], [1.09, 11.25, 6.95], [11.09, 3.77, 6.3], [4.17, 10.62, 6.84], [6.05, 4.39, 3.7], [10.67, 9.68, 2.88], [4.1, 4.41, 6.14], [0.31, 8.79, 0.61], [4.25, 7.27, 7.25], [3.63, 4.73, 2.27], [11.78, 5.54, 1.79], [9.97, 0.82, 6.57], [4.15, 4.36, 11.23], [2.16, 4.65, 7.87], [8.4, 1.12, 1.73], [1.5, 8.75, 5.25], [2.6, 10.58, 2.37], [9.16, 7.35, 0.5], [4.55, 11.62, 9.51], [4.78, 2.06, 2.29], [4.36, 2.99, 8.73], [10.59, 9.83, 9.25], [1.32, 1.56, 1.6], [4.21, 6.99, 4.29], [2.44, 6.58, 10.49]]}}, "density": {"method": "The volume that VASP's r²SCAN+rVV10 gave after the learned potential's quench.", "known_error": "It was 4% from the measured density (root mean square) in 45 oxide glasses and dense films.", "g_per_cm3": 5.76}, "thermal_conductivity": {"method": "Calculated by the harmonic theory of Allen and Feldman, in r²SCAN+rVV10 without spin, by our plane-wave PAW DFT code. That relaxed the cell's atoms again at its volume, to 0.003 eV/Å, and found its force constants by perturbation theory, at 500 eV and Γ. They were interpolated to 4×4×4 wavevectors, with the long-ranged forces of the Born charges. A mode's diffusivity sums its couplings to the others by the heat flux, and we gave that sum's delta function a Gaussian's standard deviation of 0.82 meV, which is four spacings of the lower half of the modes. The modes have Bose–Einstein statistics, and the structure is frozen at every temperature. Anharmonicity, the long free paths of sound waves, any electrons' heat and a film's interfaces are left out.", "known_error": "It usually reads low, and it failed its check on films. For about 55 bulk oxide glasses at room temperature, it gave a median 0.8 of the measured value, and 0.65 to 1.1 for eight in ten. About a quarter of those were measured as diffusivities, which we multiplied by our own heat capacities. For 19 oxide and nitride films the median was 0.8 too, but that range was 0.5 to 1.6, and it predicted the changes between one laboratory's films no better than assuming none. In–Zn and In–Ga–Zn oxides read 0.45 to 0.75, and no oxide of Hf or Zr could be checked. Other temperatures are nearly unchecked, and the cold values can be much lower still, as Si₃N₄'s was at 100 K.", "at_300_k_w_per_m_k": 0.714, "along_x_y_and_z_at_300_k_w_per_m_k": [0.704, 0.698, 0.741], "by_temperature_w_per_m_k": {"100 K": 0.416, "150 K": 0.546, "200 K": 0.628, "250 K": 0.68, "300 K": 0.714, "400 K": 0.754, "500 K": 0.775, "600 K": 0.787}}, "dielectric_response": {"method": "Perturbation theory in r²SCAN+rVV10 by our DFT code, on a shifted 2×2×2 mesh, with the ions' part from the harmonic modes at Γ. One soft mode can dominate that part in a cell.", "known_error": "These weren't themselves checked against measurements. In 356 oxide cells both constants were a median 2% above those of a method in VASP, whose static constant erred by about 25% against measured oxides. That one was 1.6 to 1.8 times too high for five of nine films with much La or Zr, and only 0.4 to 0.6 of the four highest measured constants, those of Nb₂O₅, SrTa₂O₆, LaLuO₃ and a bismuth borate.", "electronic_dielectric_constant": 4.02, "static_dielectric_constant": 24.0, "mean_born_charges_e": {"Al": 2.55, "La": 4.02, "O": -2.51}}, "run_times": ["r²SCAN+rVV10 relaxation, perturbation theory with a field and Allen–Feldman sums in our DFT code (100 atoms): 698 s on 16 vCPUs (AMD EPYC)."]}